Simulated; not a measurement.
{"material": "amorphous Si₅₈Ge₃₀Zr₁₂ oxide", "family": "silicate glasses and oxynitrides", "design": {"base": "Si", "second": "Ge", "second_percent": 30, "third": "Zr", "third_percent": 12, "fourth": null, "fourth_percent": 0, "nitrogen": 0}, "nominal_atomic_percent": {"Ge": 10.0, "O": 66.67, "Si": 19.33, "Zr": 4.0}, "method": "The learned potential PET-MAD-S 1.6 cooled 6 melts of about 100 atoms (starting temperature 3900 to 4300 K) at 86 to 94 K/ps, with its pressure corrected to DFT's, to 45% of their starting temperature, and then to 300 K in a few ps. r²SCAN+rVV10 then relaxed each glass's atoms and volume at 0 K. Springs kept the hot anions from pairing. So fast a quench leaves more disorder than a real glass has, and the composition may really crystallise or unmix. VASP then calculated the cells in r²SCAN+rVV10 at one k-point, without spin. A cell counts as relaxed if no force is over 0.15 eV/Å. A learned potential proposes how the ions follow a strain or a field, and directions in which it slides are pinned. That can leave one cell's modulus a fifth too high. The moduli are Voigt's averages, an upper bound. Neighbours are counted within 1.32 times the cation's usual distance to its three nearest anions, and their means are over the cations. The mean bond length averages each kind of bond's median. The formation energy is from the elements' crystals and molecules, whose runs had their own cutoff and k-meshes, with no correction. The electrons' responses are plain r²SCAN's. The spectrum is of independent electrons on a finer mesh, with the empty bands raised by HSE06's shift. Tauc's line is fitted where α is 30,000 to 200,000 per cm, and no gap is given where it ends well below the cells' lowest transitions. The index is at 633 nm, from ε∞ in a finite field, with that spectrum's dispersion.", "check_against_measurements": {"summary": "Against measurements on dense films and bulk glasses of oxides and oxynitrides, this method's mean error, and its root-mean-square error in a change, were: density 1% low and 5% (45 cases); Young's modulus 18% low and 21% (29 cases); index 1% high and 3% (34 cases); dielectric constant κ 3% low and 37% (76 cases); Tauc gap 13% low and 23% (31 cases, and 1 with no value). Over amorphous materials of all sorts, they were 1% high and 2% for 50 bond lengths, and 1% high and 13% for 53 coordination numbers. No formation energy or thermal conductivity was compared.", "properties": {"density": {"bar": "met", "least_change_taken_as_resolved": "12%"}, "Young's modulus": {"bar": "missed, with an error in a change of 21% (23% among films), against a bar of 11% and 64% for predicting no change", "least_change_taken_as_resolved": "26%"}, "refractive index": {"bar": "missed, with an error in a change of 4.1% among films, against a bar of 3.5% and 19% for predicting no change", "least_change_taken_as_resolved": "7%"}, "dielectric constant κ": {"bar": "missed, with an error in a change of 37% (45% among films), against a bar of 15% and 90% for predicting no change", "least_change_taken_as_resolved": "57%"}, "Tauc gap": {"bar": "missed, with an error in a change of 23%, against a bar of 9% and 39% for predicting no change", "least_change_taken_as_resolved": "26%"}, "mean bond length": {"bar": "missed, with an error in a change of 2.7% among films, against a bar of 2% and 22% for predicting no change", "least_change_taken_as_resolved": "4%"}, "mean coordination number": {"bar": "missed, with an error in a change of 13% (15% among films), against a bar of 10% and 69% for predicting no change", "least_change_taken_as_resolved": "17%"}}}, "density_g_per_cm3": {"mean": 2.984, "standard_error": 0.061, "cells": 6}, "youngs_modulus_gpa": {"mean": 56.446, "standard_error": 4.088, "cells": 5}, "refractive_index": {"mean": 1.575, "standard_error": 0.017, "cells": 4}, "static_dielectric_constant": {"mean": 5.241, "standard_error": 0.278, "cells": 4}, "tauc_gap_ev": {"mean": 6.065, "standard_error": 0.071, "cells": 4}, "mean_coordination": {"mean": 4.125, "standard_error": 0.019, "cells": 6}, "mean_bond_length_angstrom": {"mean": 1.714, "standard_error": 0.001, "cells": 6}, "formation_energy_ev_per_atom": {"mean": -2.655, "standard_error": 0.006, "cells": 6}, "reuss_lower_bound_on_youngs_modulus_gpa": 50.815, "neighbours": {"Ge": {"O": {"number": 4.05, "median_distance_angstrom": 1.748}}, "O": {"Ge": {"number": 0.608, "median_distance_angstrom": 1.748}, "Si": {"number": 1.16, "median_distance_angstrom": 1.62}, "Zr": {"number": 0.295, "median_distance_angstrom": 2.014}}, "Si": {"O": {"number": 4.0, "median_distance_angstrom": 1.62}}, "Zr": {"O": {"number": 4.917, "median_distance_angstrom": 2.014}}}, "spectrum": {"note": "Near and below the gap it includes the defect states that so fast a quench leaves.", "photon_energy_ev": [5.1, 5.6, 6.1, 6.6, 7.1, 7.6, 8.1, 8.6, 9.1], "epsilon_2": [0.0, 0.004, 0.028, 0.191, 0.61, 1.161, 1.35, 1.47, 1.442]}, "notes_on_the_results": {"remarks": ["Cell 5 gave no elastic constants. They came out unstable, which this method's noise can cause.", "HSE06's highest filled and lowest empty levels at Γ, which may be a defect's, lie 5.88, 5.83, 5.71, 5.18 eV apart in the cells. It puts the six levels on each side of the gap 1.26 eV further apart, on average, than r²SCAN does.", "Tauc's line is fitted to the cells' mean r²SCAN spectrum of independent electrons, raised by that much, where α is 30,000 to 200,000 cm⁻¹. α first reaches 10,000 cm⁻¹ at 6.25 eV and 100,000 cm⁻¹ at 7.00 eV.", "The cells' own indices are 1.583, 1.531, 1.612, 1.574, and those cells' mean density is 2.951 g/cm³."]}, "run_times": ["melt and quench on the learned potential PET-MAD-S 1.6 (with VASP's single points, to correct its pressure), 6 runs (99 to 102 atoms): 6,222 to 9,778 s each on 4 vCPUs (Intel Xeon).", "r²SCAN+rVV10 relaxation in VASP, 6 runs (99 to 102 atoms): 597 to 1,564 s each on 16 vCPUs (AMD EPYC, Intel Xeon).", "r²SCAN response to a field in VASP, 4 runs (99 to 102 atoms): 1,036 to 3,327 s each on 16 vCPUs (AMD EPYC, Intel Xeon).", "r²SCAN response to a field in VASP (again, by damped steps, as the Born charges had missed their sum rule), 2 runs (99 atoms): 2,023 to 2,431 s each on 16 vCPUs (AMD EPYC).", "r²SCAN+rVV10 force constants in VASP, 4 runs (99 to 102 atoms): 1,249 to 1,879 s each on 16 vCPUs (AMD EPYC).", "r²SCAN+rVV10 elastic constants in VASP, 5 runs (99 to 102 atoms): 1,702 to 2,942 s each on 16 vCPUs (AMD EPYC, Intel Xeon).", "HSE06 levels in VASP, 4 runs (99 to 102 atoms): 169 to 314 s each on 16 vCPUs (AMD EPYC, Intel Xeon).", "r²SCAN optical spectrum in VASP, 4 runs (99 to 102 atoms): 499 to 917 s each on 16 vCPUs (AMD EPYC, Intel Xeon).", "r²SCAN+rVV10 elastic constants in VASP, with no result: 3,984 s on 16 vCPUs (AMD EPYC)."]}